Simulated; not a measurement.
{"formula": "LiTaO3", "space_group": "R3c", "property": "a dopant's or impurity's charge states, levels and formation energy", "of": {"defect": "Ba on Li's site"}, "series": ["Guests on Li's site in LiTaO3 (R3c)", "Ba on Li's site in different crystals"], "results": {"r²SCAN": {"method": {"name": "r²SCAN supercell at one k-point, searched from several starting structures in PBEsol, corrected for its size, and set against HSE06's band edges, with the energies of the states that are stable or nearly so from a larger supercell of 190 atoms", "program": "VASP 6.6.1 for the supercells and the alignment of the band edges, and our DFT code for the host's permittivities, gap in HSE06 and competing phases, with our own scripts for the search, the relaxations and the size correction", "known_error": "As it's run here, 16 levels of single donors were 0.12 eV from measured ones on average, or 39% of their mean depth. It gave no value for 4 more, which may be the harder ones. The tests of the method as it's run here weren't blind: the calculation, and our rules for which values count, were refined after results on those cases had been seen, though nothing was fitted to them. With earlier builds and no larger supercell, a blind test missed our pass mark on 20 donors, whose depths were 0.15 eV from measured ones on average (75% of the mean depth). Formation energies were checked only for 8 interstitial 3d metals in Si, and were 0.43 eV (16%) from measured ones on average, and mostly too low.", "formation_energies": "They are VASP's, all lowered by 0.09 eV, which is our DFT code's difference from it on single points at a charge of +1, each with its own elements. That is because VASP's PAW files here are lighter."}, "values": {"host_band_gap_in_HSE06_eV": 5.44, "stable_charges": [1, 0], "further_charges_may_be_stable": true, "transition_levels": [{"charges": "+1/0", "above_valence_band_eV": null, "below_conduction_band_eV": null}], "formation_energy_with_fermi_level_at_valence_band_top_eV": {"+1": -1.23, "0": null}, "formation_energy_with_fermi_level_in_mid_gap_eV": 1.48, "growth_for_these_energies": {"favours_the_defect": "most", "chemical_potentials_from_elements_at_0_K_eV": {"Ba": -2.61, "Li": -1.27}, "in_equilibrium_with": ["solid LiTaO₂ (structure by analogy)", "solid Li₃TaO₄ from the Materials Project", "solid BaTa₂O₆ (structure by analogy)"]}, "unpaired_electrons": {"+1": 0, "0": 1}}, "bader_charges": {"method": "Bader's partition of r²SCAN's density in our DFT code, on VASP's structures and spins, in units of e. They are usually much smaller than formal charges.", "by_the_cell's_charge": {"+1": {"guest": 1.5, "atom_that_it_replaces": 0.91, "nearest_neighbours": [{"element": "O", "count": 9, "mean_charge": -1.31, "in_the_perfect_crystal": -1.32}]}}}, "second_code": {"method": "Our DFT code repeated the stable states in r²SCAN as single points on VASP's structures and spins, with its own PAW files and its own energies of the elements. It then searched each for a lower electronic state, with the spin free and the atoms held. The structures, the band edges, any change in a larger supercell and any hydrogen-like estimate are taken from the first calculation, so those aren't checked. For a localised carrier only the closed shell at its structure was repeated, since its energy is taken from that.", "formation_energy_from_the_elements_in_mid_gap": {"VASP_eV": 0.23, "dft_eV": 0.14, "difference_as_percent": -37.0}, "search_by_charge": {"+1": "It found no state more than 0.05 eV lower."}}}, "HSE06": {"method": {"name": "HSE06 supercell at one k-point, with the atoms relaxed from where r²SCAN left them after a search in PBEsol, and corrected for its size, with r²SCAN's changes of energy in a larger supercell of 190 atoms", "program": "Our DFT code, after the semilocal runs in VASP 6.6.1, with our own scripts for the search, the relaxations and the size correction", "known_error": "As it's run here, 19 levels of single donors were 0.10 eV from measured ones on average, or 32% of their mean depth. It gave no value for 1 more, which may be the harder ones. The tests of the method as it's run here weren't blind: the calculation, and our rules for which values count, were refined after results on those cases had been seen, though nothing was fitted to them. With an earlier build of VASP, no larger supercell and the atoms held, a blind test missed our pass mark on 20 donors, whose depths were 0.13 eV from measured ones on average (59% of the mean depth)."}, "values": {"host_band_gap_eV": 5.43, "stable_charges": [1, 0], "further_charges_may_be_stable": true, "transition_levels": [{"charges": "+1/0", "above_valence_band_eV": null, "below_conduction_band_eV": null}]}}, "DD-RSH-CAM": {"method": {"name": "DD-RSH-CAM supercell at one k-point, with the atoms relaxed from where r²SCAN left them after a search in PBEsol, and corrected for its size, with r²SCAN's changes of energy in a larger supercell of 190 atoms", "program": "Our DFT code, after the semilocal runs in VASP 6.6.1, with our own scripts for the search, the relaxations and the size correction", "known_error": "As it's run here, 20 levels of single donors were 0.15 eV from measured ones on average, or 50% of their mean depth, and mostly too deep. The tests of the method as it's run here weren't blind: the calculation, and our rules for which values count, were refined after results on those cases had been seen, though nothing was fitted to them. With an earlier build of VASP, no larger supercell and the atoms held, a blind test missed our pass mark on 17 donors, whose depths were 0.19 eV from measured ones on average (79% of the mean depth)."}, "values": {"host_band_gap_eV": 6.54, "stable_charges": [1, 0], "further_charges_may_be_stable": true, "transition_levels": [{"charges": "+1/0", "above_valence_band_eV": 5.91, "below_conduction_band_eV": 0.63}], "capture_of_a_carrier": {"charge_before": 0, "captures": "hole", "zero_phonon_line_eV": 5.91, "relaxation_energy_eV": 0.81, "mean_phonon_energy_meV": 89, "huang_rhys_factor": 9.1, "classical_barrier_to_nonradiative_capture_eV": 8.01, "emission_peak_if_radiative_eV": 5.1, "emission_width_at_300_K_eV": 0.65}}}}, "agreement": "The functionals r²SCAN, HSE06 and DD-RSH-CAM agree that this defect can turn positive (a donor level), and that it is stable at a charge of +1 and 0. A level counts here however deep it is, and needn't dope the crystal. Further charges may be stable in each. No level has a value in two of them. Levels that aren't settled in r²SCAN and HSE06 are left out of this comparison, and may differ more. These results aren't independent: the hybrids start from r²SCAN's structures and spins, or from each other's, and try no other charge, and r²SCAN takes HSE06's band edges.", "formation_energy_from_the_elements_in_mid_gap": {"about": "The guest comes from its element at 0 K, and any atom that it replaces returns to its own, so no compound limits their chemical potentials. The Fermi level is in the middle of HSE06's gap, and each method has its own lowest charge there. The elements have r²SCAN's structures and magnetic orders in each method, but for weak moments and moves worth under 0.05 eV, and any change that r²SCAN found in a larger supercell is added in each. Unless it's noted otherwise, the r²SCAN and rev-vdW-DF2 values are VASP's, shifted by our DFT code's difference from it on single points in r²SCAN. The HSE06 value comes from the same code and supercells as its levels, with no dispersion forces. The rev-vdW-DF2 value comes from single points in VASP on r²SCAN's structures and spins, at each charge within 0.5 eV of the lowest in r²SCAN. HSE06's and rev-vdW-DF2's formation energies haven't been checked against measurements.", "r²SCAN": {"program": "VASP, shifted towards our DFT code", "charge": 1, "energy_eV": 0.14}, "HSE06": {"program": "our DFT code", "charge": 1, "energy_eV": 0.17, "by_charge_with_fermi_level_at_valence_band_top_eV": {"+1": -2.54}}, "rev-vdW-DF2": {"program": "VASP, shifted towards our DFT code", "charge": 1, "energy_eV": 0.13}, "agreement": {"on_the_sign": "they agree", "spread_eV": 0.04, "spread_as_percent_of_the_mean_size": 27}}, "explaining_quantities": {"about": "These are for the first supercell, and the charges that came out stable, except those whose energy is only an estimate. Each functional relaxes from the last one's structure, and stops once it's predicted to gain under 8 meV more (16 in r²SCAN, after its first step), so distances may be a few hundredths of an Å off its own minimum, or still the last one's. One k-point can split bonds that should be equal, by as much as 6% for a soft centre in a narrow gap, and so a splitting of that size doesn't show a real distortion. A guest's move off its site may be false too. Orbitals are Kohn–Sham ones at the supercell's one k-point, which misses the band edges, and count from that functional's own valence-band top with no correction for the cell's charge, so they aren't transition levels. The nearest atoms needn't all be bonded.", "host_band_edges_on_r²SCAN's_structure_with_the_mean_potentials_aligned": {"r²SCAN": {"valence_band_top_eV": 0.0, "conduction_band_bottom_eV": 4.33}, "HSE06": {"valence_band_top_eV": -0.72, "conduction_band_bottom_eV": 4.71}}, "host_static_permittivity_in_r²SCAN_principal_values": [34.2, 39.5, 39.5], "r²SCAN": {"moments_and_shares": "within VASP's atomic spheres", "nearest_atoms_of_the_replaced_atom_Å": {"O": [2.03, 2.03, 2.03, 2.27, 2.28, 2.28]}, "by_charge": {"+1": {"nearest_atoms_Å": {"O": [2.37, 2.38, 2.39, 2.7, 2.72, 2.72, 2.82, 2.83, 2.84]}, "guest_off_its_site_Å": 0.55, "largest_move_of_a_host_atom_Å": 0.46, "the_cell's_moment_μB": 0, "highest_filled_orbital": {"eV": 0.36, "percent_on_the_guest": 5}, "lowest_empty_orbital": {"eV": 4.4, "percent_on_the_guest": 0}}, "0": {"is_settled": false, "nearest_atoms_Å": {"O": [2.36, 2.37, 2.37, 2.68, 2.71, 2.72, 2.84, 2.86, 2.89]}, "guest_off_its_site_Å": 0.51, "largest_move_of_a_host_atom_Å": 0.5, "percent_of_the_trapped_carrier_on_the_guest": 1}}}, "HSE06": {"moments_and_shares": "Hirshfeld's and Voronoi's, in our DFT code", "nearest_atoms_of_the_replaced_atom_Å": {"O": [2.04, 2.04, 2.05, 2.28, 2.28, 2.29]}, "by_charge": {"+1": {"nearest_atoms_Å": {"O": [2.37, 2.37, 2.38, 2.68, 2.69, 2.69, 2.84, 2.84, 2.84]}, "guest_off_its_site_Å": 0.51, "largest_move_of_a_host_atom_Å": 0.43, "the_cell's_moment_μB": 0, "highest_filled_orbital": {"eV": 0.3, "percent_on_the_guest": 5}, "lowest_empty_orbital": {"eV": 5.53, "percent_on_the_guest": 0}}}}, "DD-RSH-CAM": {"moments_and_shares": "Hirshfeld's and Voronoi's, in our DFT code", "nearest_atoms_of_the_replaced_atom_Å": {"O": [2.06, 2.06, 2.06, 2.28, 2.29, 2.3]}, "by_charge": {"+1": {"nearest_atoms_Å": {"O": [2.37, 2.38, 2.38, 2.68, 2.69, 2.69, 2.83, 2.84, 2.84]}, "guest_off_its_site_Å": 0.5, "largest_move_of_a_host_atom_Å": 0.41, "the_cell's_moment_μB": 0, "highest_filled_orbital": {"eV": 0.3, "percent_on_the_guest": 6}, "lowest_empty_orbital": {"eV": 6.66, "percent_on_the_guest": 0}}, "0": {"nearest_atoms_Å": {"O": [2.38, 2.38, 2.38, 2.67, 2.7, 2.71, 2.84, 2.86, 2.89]}, "guest_off_its_site_Å": 0.47, "largest_move_of_a_host_atom_Å": 0.48, "the_cell's_moment_μB": 1, "moment_on_the_guest_μB": 0.04, "highest_filled_orbital": {"eV": 5.1, "percent_on_the_guest": 2}, "lowest_empty_orbital": {"eV": 6.62, "percent_on_the_guest": 0}}}}}, "structure": {"host": {"relaxed_in": "r²SCAN", "relaxed_by": "our DFT code", "cell": {"a": 5.137, "c": 13.801}, "sites": [["Li", "6a", 0, 0, 0], ["Ta", "6a", 0, 0, 0.2171], ["O", "18b", 0.0471, 0.3436, 0.286]], "starting_structure": "a measured one from the Crystallography Open Database"}, "defect_in_r²SCAN": {"supercell_vectors_Å": [[5.137, -8.898, 0.0], [-5.137, -8.898, 0.0], [-5.137, -2.966, -9.201]], "the_16_nearest_atoms_from_the_guest_by_charge_Å": {"+1": [["O", -1.13, -2.08, -0.16], ["O", 2.37, 0.08, -0.17], ["O", -1.25, 2.03, -0.17], ["O", 0.56, -1.49, 2.18], ["O", 1.01, 1.26, 2.19], ["O", -1.59, 0.28, 2.19], ["O", 1.0, -1.26, -2.32], ["O", -1.61, -0.23, -2.32], ["O", 0.59, 1.52, -2.32], ["O", 1.55, -2.71, -0.08], ["O", -3.13, 0.03, -0.08], ["O", 1.58, 2.71, -0.08], ["Ta", 2.7, -1.56, -1.12], ["Ta", -2.71, -1.56, -1.12], ["Ta", -0.01, 3.14, -1.12], ["Ta", -0.04, -3.09, 1.26]], "0, not settled": [["O", 2.35, 0.06, -0.25], ["O", -1.16, -2.05, -0.19], ["O", -1.3, 1.97, -0.2], ["O", 0.51, -1.52, 2.15], ["O", 0.93, 1.24, 2.22], ["O", -1.66, 0.24, 2.15], ["O", 0.55, 1.49, -2.36], ["O", 0.94, -1.3, -2.37], ["O", -1.66, -0.24, -2.36], ["O", 1.51, 2.69, -0.12], ["O", 1.5, -2.73, -0.1], ["O", -3.2, 0.01, -0.12], ["Ta", 2.65, 1.47, 1.19], ["Ta", 2.64, -1.59, -1.18], ["Ta", -0.06, 3.1, -1.16], ["Ta", -0.09, -3.1, 1.21]]}}}, "notes": {"on all the methods": ["Charges from +1 to −1 were calculated, in a supercell of 80 atoms whose images lie 10.3 Å apart. There, at one mean-value k-point, away from Γ, VASP relaxed 16 defect structures with PBEsol, and then, with r²SCAN, the best at each charge that the defect held. A relaxation stops, often at its first step in the second functional, once it is predicted to gain under 4 meV more in the first or 8 meV in the second (16 after its first step), and that gain is counted. One that runs out of steps may have up to 50 meV left. The size correction (after Kumagai and Oba) uses a static permittivity of 34 to 39 by axis. Of the structures in PBEsol, 4 began from random distortions, at a charge of +1. Where PBEsol left other forms near the best there, the lowest few were relaxed in r²SCAN too. That stage found no clearly lower state that is counted.", "At a charge of −1 the extra electrons spread widely from each of the search's usual starting structures that settled in PBEsol, whose conduction band lies too low. So four distorted starting structures were relaxed again at a k-point where that band lies 0.28 eV higher. None gave a settled structure with those electrons localised in the gap. A DX centre isn't ruled out.", "Only the nearest neighbours are listed, so longer bonds may be left out.", "Every value leaves out spin–orbit coupling, which in r²SCAN narrows the host's gap by 0.12 eV (3%).", "The host was relaxed with its symmetry kept. On a coarser k-mesh that both codes took, VASP's gap with the supercell's PAW files differs from our DFT code's in HSE06 by −0.098 eV (−1.8%), and in DD-RSH-CAM by −0.198 eV (−3.0%). The conduction-band bottom is set by our DFT code's gap, so depths below it from VASP's cells would change by as much against VASP's own.", "DD-RSH-CAM's share of exact exchange comes from the electronic permittivity in r²SCAN, and wasn't made self-consistent. Fitted to the screening in the random-phase approximation on r²SCAN's bands, its inverse range is 1.42 Å⁻¹.", "The search can still miss a lower structure. In 91 settled defects of a random sample, twelve further random starting structures at each charge that they held lowered the least energy at some Fermi level by over 0.1 eV in 11, in r²SCAN's first supercell. The median of those falls was 0.4 eV (17% of the gap), and the largest 1.9 eV. Counting unstable charges too, 27 of 424 states fell by over 0.1 eV. This record's values include no such further random structures.", "To scale any error here, 0.1 eV is 1.8% of this crystal's gap in HSE06. The tests and other runs of ours that the methods' notes cite mostly used earlier builds of the programs."], "on r²SCAN": ["Aligned by the mean electrostatic potential, HSE06's valence-band top lies 0.72 eV below r²SCAN's, and its conduction-band bottom 0.38 eV above r²SCAN's, whose gap is 4.33 eV with the supercell's settings. Unless it is said below, a deep level stays put while those edges move, so its depth changes by that edge's shift.", "With r²SCAN, VASP also relaxed the states that are stable or nearly so in a larger supercell, of 190 atoms whose images lie 13.7 Å apart, and corrected them likewise. That changed their energies by −0.15 eV at +1 and −0.28 eV at 0 with the electron trapped. The results include those changes, while the structures are the first cell's. Any other charge takes the change of the nearest one that was repeated without a trapped carrier. Counting from the valence-band top, the first cell alone gave (+1/0) at 5.09 eV. Not all of that is settled. A still larger cell might move (+1/0) and the formation energy by up to as much again, either way.", "It isn't known whether the defect can turn negative.", "At a charge of +1, it has 9 O at 2.37 to 2.84 Å, where Li had 6 O at 2.04 to 2.28 Å, and lies 0.5 Å off the site. At a charge of 0 the defect has the localised electron. 43% of its orbital is on one Ta, with 18% in all on two more Ta nearby. The first Ta's 6 bonds to O, of 1.90 to 2.11 Å, change by between −0.03 and +0.08 Å.", "The following capture's numbers are only for information, and aren't settled, since the energy of one of its two charges isn't. At a charge of 0 the defect can capture a hole from the valence-band top, which frees 4.96 eV. The atoms then move, by 1.9 amu^½ Å in mass-weighted distance, and give 0.53 eV to phonons, so the emission peaks at 4.43 eV. That relaxation includes its change of −0.14 eV from the first supercell to the larger one in r²SCAN. Of the first supercell's 0.67 eV, 0.34 eV is the correction for the cell's size, mostly for the ions' polarisation beyond it. The motion and its forces are only those within the cell. By the forces that set off that motion, the phonons' mean energy is 83 meV, and so the Huang–Rhys factor is 6.4. That makes the band 0.50 eV wide at half its height in the cold, and 0.52 eV at 300 K. The two states' parabolas cross 9.2 eV up, which is the classical barrier to capture without light. Any error in HSE06's gap passes into these energies.", "At a charge of 0 the electron is loosely trapped. In our tests such ones came out up to 1.1 eV deeper than in HSE06, so that charge's energy and levels aren't settled.", "These numbers aren't settled, and are only for information. With the Fermi level at the valence-band top, the formation energy came out at 3.72 eV at a charge of 0. A localised carrier's energy is from an orbital of the distorted cell without it, and moves with its band edge from r²SCAN to HSE06. Counted from the valence-band top, the runs put the level (+1/0) at 4.96 eV.", "O₂ is taken as no richer than at 1000 K and 1 bar, and all else is at 0 K. With the Fermi level less than 1.23 eV above the valence-band top its energy is below zero, so it would form until it had pushed the Fermi level back.", "The supercell's shape and volume were held, and the strain around this Ba reaches its images, so the formation energies may be too high or too low.", "In such a compound of Ta, HSE06's gap may be too wide as well as too narrow, and the levels' depths err with it. The edges' error also passes into the formation energies of charged states, and of those with a shallow or localised carrier.", "The chemical potentials rest on energies at 0 K in r²SCAN, by our DFT code, of the elements, the host and any competing phases, each relaxed within its symmetry and searched for lower magnetic states in small cells. Those phases were picked from lists of known and predicted crystals by earlier calculations and learned potentials' estimates, so one may have been missed. Unmeasured cells that seem to be only the host with a little of the guest weren't counted.", "The potentials depend on a compound of which our lists have no measured structure. If it isn't really so stable, the defect would usually cost less."], "on HSE06": ["Our DFT code then relaxed the perfect cell and two of the defect's structures in HSE06, on the same lattice. The perfect cell's atoms moved by up to 0.02 Å, which gained 0.08 eV, and the defect's structures were given the same moves beforehand. The valence-band top and the gap of 5.43 eV are HSE06's by our DFT code for the crystal's own cell, whose atoms were relaxed likewise, but on a k-mesh and with its symmetry kept. That narrowed the gap by 0.01 eV.", "At each structure's end our DFT code searched for a lower electronic state, with the net spin free. The atoms were held in that search, so it can miss a state that is lower only once they have moved. For the states that count it found none more than 0.03 eV lower.", "With r²SCAN, VASP also relaxed the states that are stable or nearly so in a larger supercell, of 190 atoms whose images lie 13.7 Å apart, and corrected them likewise. That changed their energies by −0.15 eV at +1 and −0.28 eV at 0. HSE06 wasn't run in that cell, and its energies at those charges are given the same changes. A still larger cell might move a level by up to as much again, either way. Any other charge takes the change of the nearest one that was repeated without a trapped carrier. Where its own electron is spread and not trapped, that state takes the change of the one without it.", "As the Fermi level rises through the gap, the defect's charge goes from +1 to 0. (+1/0) isn't settled: at a charge of 0, the study in r²SCAN, with self-interaction taken out, traps its electron, and the hybrid binds it less than that study does, and by under 0.6 eV if at all, starting from a structure from that study. It isn't known whether the defect can turn negative.", "Counting from the valence-band top, the study from r²SCAN's energies, in HSE06's gap of 5.44 eV on r²SCAN's structure, has (+1/0) at 4.96 eV. That study's energy at a charge of 0 isn't plain r²SCAN's, whose self-interaction tends to spread a carrier. The trapped electron's energy is taken from its orbital, as calculated in the same structure without that carrier. Not all of that study's levels are settled.", "At a charge of +1, it has 9 O at 2.37 to 2.84 Å, where Li had 6 O at 2.05 to 2.29 Å, and lies 0.5 Å off the site.", "The defect's own relaxation in HSE06 gained 0.04 eV at +1. With self-interaction taken out, the study in r²SCAN traps an electron 0.48 eV from the conduction-band bottom, at a charge of 0. Methods can differ by half an eV or more on such a carrier, even on one structure.", "These further numbers aren't settled. A state at a charge of 0 isn't counted, since a carrier is bound less than in r²SCAN with its self-interaction taken out. If it is counted, then by HSE06's own states, at +1 and 0, (+1/0) lies 0.17 eV below the conduction-band bottom. The energy of so spread an electron depends on the cell. At its one k-point, the perfect crystal's lowest empty level lies 0.20 eV above the conduction-band bottom, and the electron gains up to 0.16 eV by exchange with itself.", "No starting structure put a second electron into the first one's distortion, so a state with two may lie lower than any here, which would deepen its level or add one.", "In such a compound of Ta, HSE06's gap may be too wide as well as too narrow, and the levels' depths err with it."], "on DD-RSH-CAM": ["Our DFT code then relaxed the perfect cell and two of the defect's structures in DD-RSH-CAM, on the same lattice. The perfect cell's atoms moved by up to 0.04 Å, which gained 0.30 eV, and the defect's structures were given the same moves beforehand. The valence-band top and the gap of 6.54 eV are DD-RSH-CAM's by our DFT code for the crystal's own cell, whose atoms were relaxed likewise, but on a k-mesh and with its symmetry kept. That narrowed the gap by 0.01 eV. DD-RSH-CAM's share of exact exchange falls from 100% at short range to 22% at long range, which is the inverse of the crystal's electronic permittivity, and is half way between at 0.3 Å. Where a band edge is made of d levels whose shell isn't full, DD-RSH-CAM's gap can be far too wide: by 1 to 3 eV in the monoxides from MnO to NiO (Liu et al., 2020, J. Phys.: Condens. Matter 32, 015502). In our tests it is 0.7 eV too wide in TiO₂, whose shell is empty, and in LiCoO₂, whose cobalt has no moment, it is 6.5 eV where HSE06 gives 4.2.", "At each structure's end our DFT code searched for a lower electronic state, with the net spin free. The atoms were held in that search, so it can miss a state that is lower only once they have moved. For the states that count it found none more than 0.03 eV lower.", "With r²SCAN, VASP also relaxed the states that are stable or nearly so in a larger supercell, of 190 atoms whose images lie 13.7 Å apart, and corrected them likewise. That changed their energies by −0.15 eV at +1 and −0.28 eV at 0. DD-RSH-CAM wasn't run in that cell, and its energies at those charges are given the same changes. A still larger cell might move a level by up to as much again, either way. Any other charge takes the change of the nearest one that was repeated without a trapped carrier. Where its own electron is spread and not trapped, that state takes the change of the one without it.", "As the Fermi level rises through the gap, the defect's charge goes from +1 to 0. (+1/0) lies 5.91 eV above the valence-band top and 0.63 eV below the conduction-band bottom. No negative state was found to be stable in the gap (but no starting structure put a second electron into the first one's distortion).", "Counting from the valence-band top, the study from r²SCAN's energies, in HSE06's gap of 5.4 eV, has (+1/0) at 4.96 eV. That puts (+1/0) 0.48 eV below HSE06's conduction-band bottom. That study's energy at a charge of 0 isn't plain r²SCAN's, whose self-interaction tends to spread a carrier. The trapped electron's energy is taken from its orbital, as calculated in the same structure without that carrier. Not all of that study's levels are settled.", "At a charge of +1, it has 9 O at 2.37 to 2.84 Å, where Li had 6 O at 2.06 to 2.29 Å, and lies 0.5 Å off the site. At a charge of 0, with one unpaired electron and 52% of the atoms' spin on one Ta, it has 9 O at 2.38 to 2.89 Å, where Li had 6 O at 2.06 to 2.29 Å, and lies 0.5 Å off the site.", "The defect's own relaxation in DD-RSH-CAM gained 0.08 eV at +1 and 0.05 eV at 0. With self-interaction taken out, the study in r²SCAN traps an electron 0.48 eV from the conduction-band bottom, at a charge of 0. Methods can differ by half an eV or more on such a carrier, even on one structure.", "At a charge of 0 the defect can capture a hole from the valence-band top, which frees 5.91 eV. The atoms then move, by 1.9 amu^½ Å in mass-weighted distance, and give 0.81 eV to phonons, so the emission peaks at 5.10 eV. Of that relaxation, 0.34 eV is the correction for the cell's size, mostly for the ions' polarisation beyond it. The motion and its forces are only those within the cell. By the forces that set off that motion, the phonons' mean energy is 89 meV, and so the Huang–Rhys factor is 9.1. That makes the band 0.63 eV wide at half its height in the cold, and 0.65 eV at 300 K. The two states' parabolas cross 8.0 eV up, which is the classical barrier to capture without light. Any error in DD-RSH-CAM's gap passes into these energies. Stiff modes rule the phonons' mean energy, so the Huang–Rhys factor is a lower bound. This hybrid's light, as it's calculated here, wasn't checked against measurement."]}, "run_times": ["HSE06 single point, with a search for lower states, in our DFT code (80 atoms): 482 s on 8 vCPUs (AMD EPYC).", "HSE06 relaxation, with a search for lower states, in our DFT code, 3 runs (80 atoms): 239 to 1,188 s each on 8 vCPUs (AMD EPYC).", "HSE06 band edges of the host in our DFT code (10 atoms): 16 s on 16 vCPUs (AMD EPYC).", "HSE06 relaxation of the host's own cell in our DFT code (10 atoms): 72 s on 8 vCPUs (Intel Xeon).", "HSE06 band edges of the host in our DFT code (10 atoms): 183 s on 8 vCPUs (Intel Xeon).", "DD-RSH-CAM single point, with a search for lower states, in our DFT code, 2 runs (80 atoms): 613 to 692 s each on 8 vCPUs (AMD EPYC, Intel Xeon).", "DD-RSH-CAM relaxation, with a search for lower states, in our DFT code, 3 runs (80 atoms): 610 to 2,521 s each on 8 vCPUs (AMD EPYC).", "DD-RSH-CAM band edges of the host in our DFT code (10 atoms): 32 s on 16 vCPUs (AMD EPYC).", "DD-RSH-CAM relaxation of the host's own cell in our DFT code (10 atoms): 115 s on 8 vCPUs (AMD EPYC).", "DD-RSH-CAM band edges of the host in our DFT code (10 atoms): 120 s on 8 vCPUs (AMD EPYC).", "HSE06 single point of a reference in our DFT code, 2 runs (1 atoms): 10 to 19 s each on 8 vCPUs (AMD EPYC).", "r²SCAN single point, with a search for lower states, in our DFT code, 3 runs (80 atoms): 76 to 297 s each on 8 vCPUs (Intel Xeon).", "r²SCAN single point of a reference in our DFT code, 2 runs (1 atoms): 2 to 3 s each on 8 vCPUs (AMD EPYC)."]}